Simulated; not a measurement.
{"series": "Reduction of Ge(IV) with 2 × L, at a net charge of −1, to Ge(II), with a proton for each electron", "what_changes": "the ligand L", "about": "These values are gathered from the members' own records, and the series may have further members that aren't given here. A pair of members is compared in the methods that have both. The methods disagree on it if two put it in opposite orders, each by more than any stated margin, and it's otherwise too close to tell if one is within that margin. Signs are counted likewise. A percentage is null where the mean size is within the margin. Agreement between methods doesn't show that they're right.", "quantities": [{"quantity": "standard potential against the hydrogen electrode, in V, with no outer waters", "methods_and_checks": ["Single points in def2-TZVPD and SMD water, with any CCSD(T) in a local approximation (DLPNO) and near its basis limit, on B3LYP-D4's structures and vibrations of the lowest forms that a learned potential proposed, at 25 °C. Each species' form was chosen by ωB97M-V, allowing for outer waters, and so needn't be its lowest without them, or in another method. Against 76 potentials that were measured, or follow from measured constants, ωB97M-V's values with no outer waters were 0.47 V off on average (83% of their mean size), with a mean error of +0.43. The other methods' average misses were: PBE0-D3(BJ) 0.36, r²SCAN-D4 0.27, LC-ωPBE-D3(BJ) 0.44, CCSD(T) 0.29 (on 12). Between like-charged cases that differ only in the ion or the ligand, the 104 changes were off by 29% of their measured mean size, and 99% of the 83 of 0.2 V or more had the right sign. Within one oxidation state, the 46 changes were off by 18% of their measured mean size, and 100% of the 35 of 0.2 V or more had the right sign. The check of ωB97M-V, whose marks were 0.3 V, 50% and 85%, was missed."], "members": [{"member": "chloride", "note": "[GeCl₂(OH)₃]⁻ + 2 H⁺ + 2 e⁻ ⇌ [GeCl₂(OH)]⁻ + 2 H₂O.", "ωB97M-V": -0.02, "PBE0-D3(BJ)": 0.0, "r²SCAN-D4": -0.13, "LC-ωPBE-D3(BJ)": -0.13, "CCSD(T)": 0.05}, {"member": "fluoride", "note": "[GeF₂(OH)₃]⁻ + 2 H⁺ + 2 e⁻ ⇌ [GeF₂(OH)]⁻ + 2 H₂O.", "ωB97M-V": -0.14, "PBE0-D3(BJ)": -0.13, "r²SCAN-D4": -0.26, "LC-ωPBE-D3(BJ)": -0.23, "CCSD(T)": -0.09}], "agreement": {"margin": 0.05, "all methods": {"on_each_member's_sign": {"agree": 1, "disagree": 0, "too_close_to_tell": 1}, "on_each_pair's_order": {"agree": 1, "disagree": 0}}, "PBE0-D3(BJ) against ωB97M-V": {"on_each_member's_sign": {"agree": 1, "disagree": 0, "too_close_to_tell": 1}, "on_each_pair's_order": {"agree": 1, "disagree": 0}, "mean_difference": 0.015, "mean_absolute_difference_as_percent_of_the_mean_size": 18.8, "mean_absolute_difference_in_changes_between_members_as_percent_of_their_mean_size": 8.3}, "r²SCAN-D4 against ωB97M-V": {"on_each_member's_sign": {"agree": 1, "disagree": 0, "too_close_to_tell": 1}, "on_each_pair's_order": {"agree": 1, "disagree": 0}, "mean_difference": -0.115, "mean_absolute_difference_as_percent_of_the_mean_size": 143.8, "mean_absolute_difference_in_changes_between_members_as_percent_of_their_mean_size": 8.3}, "LC-ωPBE-D3(BJ) against ωB97M-V": {"on_each_member's_sign": {"agree": 1, "disagree": 0, "too_close_to_tell": 1}, "on_each_pair's_order": {"agree": 1, "disagree": 0}, "mean_difference": -0.1, "mean_absolute_difference_as_percent_of_the_mean_size": 125.0, "mean_absolute_difference_in_changes_between_members_as_percent_of_their_mean_size": 16.7}, "CCSD(T) against ωB97M-V": {"on_each_member's_sign": {"agree": 1, "disagree": 0, "too_close_to_tell": 1}, "on_each_pair's_order": {"agree": 1, "disagree": 0}, "mean_difference": 0.06, "mean_absolute_difference_as_percent_of_the_mean_size": 75.0, "mean_absolute_difference_in_changes_between_members_as_percent_of_their_mean_size": 16.7}}}]}